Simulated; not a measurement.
{"formula": "V4OF11", "space_group": "C2", "property": "refractive index and optical absorption", "method": {"name": "r²SCAN+U by independent particles, moved to HSE06's gap, without excitons, local fields, phonons or spin–orbit coupling", "program": "dft", "known_error": "We have no test on magnets, and in our tests on 54 other crystals with direct gaps over 1.2 eV, it missed the refractive index measured below the gap by 3% on average."}, "notes": ["HSE06 can hold up moments and open a false gap in a compound that is really a metal, as many with one d electron or a mixed valence are.", "The onsets share the error of HSE06's gap. In our tests on seven magnetic oxides of Ti or V, HSE06's gap was 0.9 to 2.2 eV wider than the measured one.", "Coordinates of k are in the reciprocal axes of the conventional cell.", "The remaining notes are on the crystal's structure and ground state.", "In our tests on five chlorides and bromides, the gap in r²SCAN with a U was up to 1.5 eV too narrow. We have tested no fluoride, whose gap may be several eV too narrow.", "r²SCAN+U can choose the wrong magnetic order, or give one to a crystal that really has none."], "caution": "Some of these results are doubtful; see the notes after them.", "structure": {"cell": {"a": 9.339, "b": 5.078, "c": 8.738, "beta": 107.51}, "sites": [["V", "4c", 0.1166, 0, 0.8837], ["V", "4c", 0.1265, 0.4938, 0.3734], ["O", "2a", 0, 0.0871, 0], ["F", "2b", 0, 0.6085, 0.5], ["F", "4c", 0.004, 0.1825, 0.3085], ["F", "4c", 0.0052, 0.6797, 0.8104], ["F", "4c", 0.2441, 0.3049, 0.9399], ["F", "4c", 0.245, 0.8893, 0.754], ["F", "4c", 0.2483, 0.8051, 0.4398]], "relaxed_in": "r²SCAN+U (U = 1 eV on V)", "starting_structure": "a calculated one from the Alexandria database"}, "values": {"refractive_index_at_long_wavelengths": 1.85, "electronic_permittivity": 3.41, "refractive_index_at_589_nm": 2.14, "refractive_index_at_589_nm_by_polarisation": {"along b": 1.77, "at 51° from c": 1.78, "at 34° from a": 2.72}, "birefringence_at_long_wavelengths": 0.515, "birefringence_at_589_nm": 0.946, "abbe_number": null, "onset_of_direct_absorption_at_1_per_μm_eV": 2.25, "onset_above_band_gap_eV": 0.23, "onset_of_direct_absorption_at_10_per_μm_eV": 2.59, "direct_absorption_at_589_nm_per_μm": 0, "efficiency_of_an_ideal_solar_cell_0.5_μm_thick_by_direct_absorption_percent": 15.7}, "ground_state": {"method": "r²SCAN+U", "program": "dft", "energy_above_hull_meV_per_atom": 4, "magnetic_order": "ferromagnetic"}, "notes_on_the_results": {"notes": ["Every transition is moved up by 1.42 eV, which makes the least direct gap 2.19 eV, as in HSE06. The band gap in HSE06 is 2.03 eV, and without phonons nothing is absorbed between the two. The calculated cell is nearly 2 copies of a smaller one, whose bands it folds together, so the least direct gap here may be an indirect gap of that smaller cell.", "The transition across r²SCAN+U's least direct gap, at the zone-boundary point k = (0, 0, 0.5) in this cell's folded zone, is forbidden or nearly so: its Kane energy 2|p|²/m is under 0.01 eV. No transition at that point up to 3.0 eV higher has a mean Kane energy of 1 eV.", "Some polarisation reaches 1 per μm at 2.24 eV, and at 2.33 eV all of them do, a spread of 0.09 eV. The first polarisation lies at 31° from c and the last along b, 90° apart.", "Up to 9 eV, the mean ε₂, smoothed by 0.1 eV, has peaks of 6.0 at 2.8 eV, 1.1 at 5.2 eV, 1.4 at 6.7 eV and 1.5 at 7.4 eV.", "The mean index rises by 0.3914 from 656 to 486 nm, for an Abbe number of 2.9, which doesn't count, since the crystal absorbs at or near those wavelengths.", "Sunlight (AM1.5G) offers 13.9 mA/cm² above the band gap of 2.03 eV, of which a film 500 nm thick on a mirror, with no reflection at its front, absorbs 9.9 by direct transitions. With only the radiative loss of a perfect absorber with that gap, a film's efficiency would be 15.7%. That is as uncertain as the absorption near the edge.", "The shift exceeds the gap that it corrects, so the strength of the absorption near the edge is uncertain. Where that absorption is strong, the index is uncertain too, even at long wavelengths. In a magnet one shift for all transitions is crude, and those within an ion's own shell, which colour many such crystals, are missing."]}, "run_times": {"this_property": ["HSE06 single point with band energies (16 atoms, 32 k-points, bands at 2 k-points, spin-polarised): 80 s on 16 vCPUs (Intel Xeon).", "r²SCAN+U single point with independent-particle optics (16 atoms, 240 k-points, 120-point k-mesh for the optics, 136 bands, k·p interpolation between the k-points, spin-polarised): 1.9 min on 16 vCPUs (Intel Xeon).", "r²SCAN+U single point with independent-particle optics (16 atoms, 240 k-points, 1 k-point for the optics, 41 empty bands, spin-polarised): 2.2 min on 16 vCPUs (Intel Xeon).", "Together these used 87 vCPU-minutes."]}}